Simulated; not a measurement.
{"formula": "Ca3Ga3TaSi2O14", "space_group": "P321", "property": "the electronic and static permittivities, Born charges and optical vibrations at Γ", "method": {"name": "the dielectric response, starting from the crystal as relaxed in PBE", "program": "our DFT code", "run_in": "PBE", "as_run": ["Our DFT code calculated the response to a field and the vibrations at Γ by perturbation theory in PBE, for the relaxed crystal."], "by_quantity": ["birefringence: PBE, of the electrons alone, at long wavelengths; in size", "refractive index: PBE, of the electrons alone, at long wavelengths"], "in_general": "Perturbation theory gives the electronic permittivity and, except in most magnets, the Born charges. Where it can't take the ground state's functional, another stands in. Harmonic vibrations give the ions' part. Against measurements, r²SCAN's electronic permittivity was typically 5% off (HSE06's 2%), at worst 31% high or 66% low, and the top frequency 3%. Across 120 crystals, r²SCAN's static permittivity was typically 4% off below 20, and 21% above. Our DFT code gives the electrons' response and force constants. A repeat uses VASP. Our own scripts take slopes where runs give only forces or Berry phases, impose symmetry and sum rules, find the modes, and apply Gonze and Lee's formulas."}, "notes": ["Our DFT code calculated the response to a field and the vibrations at Γ by perturbation theory in PBE, for the relaxed crystal."], "caution": "Some of these results are doubtful; see the notes after them.", "values": {"electronic_permittivity": 3.5, "static_permittivity": null, "refractive_index": 1.87, "birefringence": 0.078, "lowest_optical_vibration_at_Γ_in_cm⁻¹": 42, "highest_vibration_at_Γ_without_the_longitudinal_shift_in_cm⁻¹": 960, "highest_vibration_at_Γ_with_the_longitudinal_shift_in_cm⁻¹": 998}, "structure": {"cell": {"a": 8.21, "c": 5.023}, "sites": [["Ca", "3e", 0.4215, 0, 0], ["Ga", "3f", 0.7429, 0, 0.5], ["Ta", "1a", 0, 0, 0], ["Si", "2d", "1/3", "2/3", 0.5508], ["O", "2d", "1/3", "2/3", 0.2306], ["O", "6g", 0.0862, 0.2251, 0.2344], ["O", "6g", 0.1545, 0.6759, 0.6912]], "relaxed_in": "PBE", "starting_structure": "a measured one from the Crystallography Open Database"}, "notes_on_the_results": {"notes": ["Electronic permittivity ε∞, with the ions held: 3.40 in the plane of a and b and 3.69 along c, with a mean of 3.50. Well below the gap and above the vibrations, the mean gives a refractive index of 1.870, and the birefringence is 0.078, with the higher index for a field along c.", "Born charges in e, as means over directions, with their range over an element's sites: Ca +2.52, Ga +3.00, Ta +5.77, Si +3.07, O −2.19 to −1.79.", "The static permittivity is too unsure to count as a result. It rests on a polar vibration so soft, at 42 cm⁻¹, that a small error in the forces would change it by more than a fifth. As calculated, the static permittivity would be 40.8 in the plane of a and b and 28.6 along c, with a mean of 36.7. The polar vibrations' mean frequency, weighted by what each adds and taken over inverse squares, is only roughly 49 cm⁻¹.", "Optical vibrations at Γ, without the longitudinal shift, run from 42 to 960 cm⁻¹, and number 66. The lowest one's kinetic energy is 78% Ca and 17% O, and the highest one's 56% O and 44% Si. With the field that a long polar wave brings, the highest frequency in any direction is 998 cm⁻¹."], "on_the_method": {"caveats": ["The static permittivity is too unsure to count as a result. It rests on a polar vibration so soft, at 42 cm⁻¹, that a small error in the forces would change it by more than a fifth."]}}, "run_times": {"this_calculation": ["Our DFT code, PBE DFPT Γ-point phonons, permittivity and Born charges with their ground state (23 atoms, 36 k-points, 6×6×6 k-mesh for the field's response in a reduced basis): 5.5 min on 16 vCPUs (AMD EPYC)."]}}